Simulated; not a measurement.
{"formula": "Ba2Cu2FeF12", "space_group": "P-1", "property": "electric field gradients and quadrupole couplings", "method": {"name": "r²SCAN+U (U = 3 eV on Cu and 2.5 eV on Fe)", "program": "dft", "known_error": "In our tests on 74 crystals, none a known magnet or with a U, 83 quadrupole couplings lay typically 10% from the measured ones, but small ones can be far off, and in four salts with nearly degenerate d orbitals Fe's Mössbauer splittings were mostly 1.6 to 3 times too large."}, "notes": ["The gradients are for atoms at rest. Vzz is the tensor's principal value of largest size. A coupling is the size of eQVzz/h, for the isotope's tabulated quadrupole moment Q (Stone, IAEA, INDC(NDS)-0833, 2021). A site's number counts its element's sites in the structure's order.", "The gradients are those of the magnetic state, whose order, uneven filling of the orbitals or slight distortion can give a site a gradient or an asymmetry that the structure's symmetry forbids. Where it makes a site's atoms differ, the largest is given. An NQR line leaves out the hyperfine field of that order, which would split it.", "The remaining notes are on the crystal's structure and ground state.", "In our tests on five chlorides and bromides, the gap in r²SCAN with a U was up to 1.5 eV too narrow. We have tested no fluoride, whose gap may be several eV too narrow.", "r²SCAN+U can choose the wrong magnetic order, or give one to a crystal that really has none.", "Where Cu is beyond divalent, the gap and the moments can be false: r²SCAN with a U gave both to LaCuO₃, whose films are paramagnetic metals (Wang et al., arXiv:2504.07369, 2025)."], "caution": "The crystal's structure or ground state is in some doubt; see the notes after the results.", "values": {"sites": {"Ba": {"Vzz_1e21_V_per_m2": 2.04, "asymmetry": 0.49, "isotope": "137Ba", "quadrupole_coupling_size_MHz": 11.7, "highest_NQR_line_MHz": 6.06}, "Cu": {"Vzz_1e21_V_per_m2": 10.8, "asymmetry": 0.13, "Vzz_axis": "towards a neighbouring F", "isotope": "63Cu", "quadrupole_coupling_size_MHz": 57.5, "highest_NQR_line_MHz": 28.9}, "Fe": {"Vzz_1e21_V_per_m2": -5.12, "asymmetry": 0.18}, "F1": {"Vzz_1e21_V_per_m2": 7.09, "asymmetry": 0.36}, "F2": {"Vzz_1e21_V_per_m2": 9.35, "asymmetry": 0.39}, "F3": {"Vzz_1e21_V_per_m2": 10.3, "asymmetry": 0.47}, "F4": {"Vzz_1e21_V_per_m2": 10.2, "asymmetry": 0.12}, "F5": {"Vzz_1e21_V_per_m2": 10.3, "asymmetry": 0.56}, "F6": {"Vzz_1e21_V_per_m2": 11.4, "asymmetry": 0.25}}}, "structure": {"cell": {"a": 5.314, "b": 6.878, "c": 7.366, "alpha": 64.56, "beta": 70.17, "gamma": 73.89}, "sites": [["Ba", "2i", 0.2093, 0.2943, 0.2664], ["Cu", "2i", 0.4402, 0.7245, 0.3353], ["Fe", "1a", 0, 0, 0], ["F", "2i", 0.0407, 0.7157, 0.0031], ["F", "2i", 0.0941, 0.8868, 0.266], ["F", "2i", 0.2554, 0.4666, 0.543], ["F", "2i", 0.3266, 0.8449, 0.5392], ["F", "2i", 0.3777, 0.0201, 0.8485], ["F", "2i", 0.4774, 0.3997, 0.8616]], "relaxed_in": "r²SCAN+U (U = 3 eV on Cu and 2.5 eV on Fe)", "starting_structure": "a guess, made by putting other elements into another crystal's structure, and relaxing or resizing it with learned potentials"}, "ground_state": {"method": "r²SCAN+U", "program": "dft", "energy_above_hull_meV_per_atom": 0, "magnetic_order": "antiferromagnetic", "kind_of_order_is_decided_in_this_method": false}, "notes_on_the_results": {"notes": ["By Löwdin's projections, Cu's d orbitals hold 8.97 electrons, and dxy + dx²−y² − (dxz + dyz)/2 − dz² is +0.40, with z along the axis of Vzz. These counts move charge from anions to cations, so they compare only between sites with like neighbours, and to about 0.03 electron. A positive imbalance makes Vzz more positive, but uneven p orbitals, which aren't counted, often outweigh it.", "The remaining notes are on the crystal's structure and ground state.", "The magnetic order is undecided, since the lowest states are too close to rank with confidence.", "The electrons with a U may settle in several states, and this is the lowest that a search found in this cell."]}, "run_times": {"this_property": ["r²SCAN+U single point with electric field gradients (34 atoms, 105 k-points, spin-polarised): 2.0 min on 16 vCPUs (AMD EPYC).", "r²SCAN+U single point (34 atoms, 105 k-points, spin-polarised): 2.0 min on 16 vCPUs (AMD EPYC).", "Together these used 63 vCPU-minutes."]}}